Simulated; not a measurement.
{"material": "TaRu on 4H-SiC(000-1)", "family": "contacts to silicon carbide", "design": {"semiconductor": "4H-SiC", "face": "(000-1)", "contact": "TaRu"}, "name": "TaRu on 4H-SiC(000-1)", "semiconductor": "4H-SiC", "semiconductor_face": "(000-1)", "contact": "TaRu", "contact_structure": "relaxed from COD 1523017", "contact_space_group": "P4/mmm", "spin": "none, so any magnetic order is left out", "terminating_element": null, "segregated_element": null, "method": "Periodic cells of alternating semiconductor and contact, each with two interfaces and its own orientation of the contact, which takes the strain. The learned potential PET-MAD chose each cell's endings and arrangement. Our DFT code then relaxed all but the semiconductor's middle in r²SCAN (PAW, 480 eV). A barrier joins r²SCAN's Fermi level to the bulk's HSE06 band edges through the electrostatic potential in that middle, with spin–orbit coupling in the valence edge. It is the named face's, and the interface energy is the mean of that face's and the opposite one's. The interface energy is against the bulk semiconductor and the strained contact, whose strain energy is the learned potential's, at the chemical potentials given, which are in the middle of any range that is left free, and against the pure element for any added atoms. That with no reservoir has each cell at the potentials that favour it least, of those that the two crystals allow. A relaxation has settled once its forces are under 0.12 eV/Å and the next step promises under 0.03 eV, or once they are under 0.35 eV/Å and two steps have gained under 0.03 eV.", "check_against_measurements": {"summary": "This method failed its comparison with measurements on such contacts. Against 8 published barriers of cleanly laid or reacted contacts on bare 6H-SiC, it was 0.39 eV off (root mean square), and 0.18 eV too high on average. Seven more, on oxygen-covered 3C-SiC, were 0.71 eV too low. Over all 15, the difference between two contacts was 0.51 eV off, which is worse than the 0.41 eV of predicting none, and had the right sign in only 12 of 23 pairs that differ by 0.2 eV or more. Most compounds, and interface energies, are unchecked. The calculated gaps are 0.11 to 0.14 eV under the measured ones in Hara's thesis (Kyoto University). So these values are this method's, and aren't known to be a real contact's.", "properties": {}}, "notes": ["on this polar face the barrier is rough, as the potential's slope in the semiconductor's middle is followed in a straight line to the face", "every interface is clean and at 0 K; the search lets the outer 3 to 4 Å of each crystal mix, which for a reactive metal can take up most or all of the contact, as that may be only 11 Å thick", "the search is short and can miss the lowest arrangement, and the barriers have no image lowering or band bending", "the k-mesh is shifted to leave out the zone's centre, so states at a band's very edge aren't sampled; a negative barrier means that the Fermi level lies in the band, and its size is rough", "VASP supplied the band edges' small steps from the k-mesh to the true extrema, and the spin–orbit shift", "the search could add or remove outer atoms, so the element that meets the contact needn't be the one that usually ends this face"], "caution": "Some of these results are doubtful; see the notes after them.", "electron_barrier_eV": 1.13, "hole_barrier_eV": 2.01, "hse06_band_gap_eV": 3.14, "interface_energy_J_per_m2": 1.25, "interface_energy_with_no_reservoir_J_per_m2": 1.63, "values_are": "means over the cells", "cells_without_a_result": 0, "barrier_standard_error_eV": 0.14, "barrier_standard_error_is": "from the 0.27 eV by which such a contact's cells usually scatter", "chemical_potentials_against_the_elements_eV": {"Si": -0.36, "C": -0.36, "Ta": -0.35, "Ru": -0.35}, "cells": [{"contact_face": "(110)", "contact_strains_percent": [1.2, -2.9], "area_angstrom2": 57.4, "formula": "C63Ru28Si72Ta26", "electron_barrier_eV": 1.04, "hole_barrier_eV": 2.1, "interface_energy_J_per_m2": 1.09, "rough_electron_barrier_at_the_opposite_face_eV": 1.63, "k_mesh": [6, 4, 1], "largest_force_eV_per_angstrom": 0.117, "relaxation_settled": true, "thickest_mixed_layer_angstrom": 0.5, "contact_atoms": 54, "contact_atoms_over_3.6_angstrom_from_the_semiconductors": 36, "structure_from_the_learned_potential": {"lattice_angstrom": [[4.614, 2.664, 0.0], [-7.689, 7.991, 0.0], [-1.724, -0.759, 40.108]], "species": ["Ta", "Ta", "Ru", "Ta", "Ru", "Ru", "Ru", "Ta", "Ru", "Ru", "Ru", "Ru", "Si", "Ta", "Ta", "Si", "Ta", "Si", "Si", "Si", "Si", "Si", "Si", "Si", "C", "C", "C", "C", "C", "C", "C", "Si", "Si", "Si", "Si", "Si", "Si", "Si", "C", "C", "C", "C", "C", "C", "C", "Si", "Si", "Si", "Si", "Si", "Si", "Si", "C", "C", "C", "C", "C", "C", "C", "Si", "Si", "Si", "Si", "Si", "Si", "Si", "C", "C", "C", "C", "C", "C", "C", "Si", "Si", "Si", "Si", "Si", "Si", "Si", "C", "C", "C", "C", "C", "C", "C", "Si", "Si", "Si", "Si", "Si", "Si", "Si", "C", "C", "C", "C", "C", "C", "C", "Si", "Si", "Si", "Si", "Si", "Si", "Si", "C", "C", "C", "C", "C", "C", "C", "Si", "Si", "Si", "Si", "Si", "Si", "Si", "C", "C", "C", "C", "C", "C", "C", "Si", "Si", "Si", "Si", "Si", "Si", "Si", "C", "C", "C", "C", "C", "C", "C", "Si", "Si", "Si", "Si", "Si", "Si", "Si", "Ru", "Ru", "Ru", "Ru", "Ta", "Ta", "Ta", "Ta", "Ta", "Ta", "Ru", "Ru", "Ru", "Ta", "Ru", "Ru", "Ru", "Ru", "Ru", "Ta", "Ta", "Ta", "Ta", "Ru", "Ru", "Ru", "Ru", "Ta", "Ta", "Ta", "Ta", "Ru", "Ru", "Ru", "Ru", "Ta", "Ta", "Ta", "Ta"], "cartesian_positions_angstrom": [[-1.292, 5.715, -15.025], [-4.03, 7.138, -14.953], [-3.556, 4.366, -15.034], [0.845, 0.872, -14.907], [-1.681, 8.464, -14.968], [-4.334, 9.739, -14.93], [-0.702, 3.147, -14.903], [1.897, 4.07, -14.616], [-0.006, 5.305, -12.917], [-5.373, 7.791, -12.901], [-2.677, 6.404, -12.902], [-0.528, 0.972, -12.807], [2.273, 2.15, -12.694], [-4.953, 5.189, -12.678], [-2.32, 3.664, -12.594], [0.257, 3.124, -12.524], [-2.994, 9.015, -12.438], [-4.743, 7.945, -10.492], [-0.012, 5.328, -10.478], [-3.055, 5.369, -10.434], [-0.025, 0.122, -10.433], [-1.565, 7.932, -10.372], [-1.464, 2.633, -10.337], [1.566, 2.67, -10.305], [-3.133, 8.896, -9.915], [-3.054, 3.555, -9.84], [-4.634, 6.196, -9.792], [-1.535, 6.196, -9.725], [1.52, 0.899, -9.722], [0.03, 3.568, -9.708], [3.071, 3.561, -9.681], [-3.096, 8.888, -7.94], [-4.616, 6.208, -7.892], [-3.059, 3.556, -7.898], [-1.533, 6.209, -7.86], [-6.159, 8.88, -7.852], [0.011, 3.562, -7.835], [3.078, 3.56, -7.816], [-3.082, 7.118, -7.288], [-6.166, 7.09, -7.284], [0.012, 7.101, -7.268], [-4.612, 9.761, -7.253], [-1.539, 4.44, -7.242], [1.542, 4.459, -7.233], [0.006, 1.783, -7.222], [0.004, 1.78, -5.336], [-6.157, 7.096, -5.366], [-4.609, 9.761, -5.35], [0.006, 7.105, -5.361], [-3.079, 7.112, -5.37], [1.539, 4.45, -5.34], [-1.541, 4.442, -5.348], [1.54, 0.881, -4.726], [-4.613, 6.218, -4.735], [-3.075, 8.878, -4.724], [-3.076, 3.557, -4.715], [-1.54, 6.222, -4.733], [3.076, 3.549, -4.72], [-0.0, 3.557, -4.716], [1.538, 0.888, -2.832], [-4.614, 6.215, -2.832], [-3.076, 8.879, -2.832], [-3.076, 3.552, -2.832], [-1.538, 6.215, -2.832], [3.076, 3.552, -2.832], [0.0, 3.552, -2.832], [-4.614, 7.991, -2.209], [-3.076, 5.327, -2.209], [-1.538, 7.991, -2.209], [-1.538, 2.664, -2.209], [0.0, 5.327, -2.209], [0.0, 0.0, -2.209], [1.538, 2.664, -2.209], [-4.614, 7.991, -0.315], [-3.076, 5.327, -0.315], [-1.538, 7.991, -0.315], [-1.538, 2.664, -0.315], [0.0, 5.327, -0.315], [0.0, 0.0, -0.315], [1.538, 2.664, -0.315], [1.538, 0.888, 0.315], [-4.614, 6.215, 0.315], [-3.076, 8.879, 0.315], [-3.076, 3.552, 0.315], [-1.538, 6.215, 0.315], [3.076, 3.552, 0.315], [0.0, 3.552, 0.315], [1.538, 0.888, 2.203], [-4.614, 6.215, 2.203], [-3.076, 8.879, 2.203], [-3.076, 3.552, 2.203], [-1.538, 6.215, 2.203], [3.076, 3.552, 2.203], [0.0, 3.552, 2.203], [0.0, 1.776, 2.826], [-6.152, 7.103, 2.826], [-4.614, 9.767, 2.826], [0.0, 7.103, 2.826], [-3.076, 7.103, 2.826], [1.538, 4.44, 2.826], [-1.538, 4.44, 2.826], [-0.001, 1.778, 4.717], [-6.15, 7.101, 4.717], [-4.613, 9.767, 4.717], [0.001, 7.101, 4.723], [-3.075, 7.1, 4.72], [1.536, 4.442, 4.721], [-1.54, 4.44, 4.721], [1.538, 0.887, 5.346], [-4.613, 6.212, 5.356], [-3.074, 8.875, 5.35], [-3.075, 3.552, 5.364], [-1.538, 6.213, 5.362], [3.075, 3.554, 5.351], [-0.004, 3.554, 5.355], [1.532, 0.882, 7.224], [-3.076, 8.869, 7.229], [3.071, 3.553, 7.231], [-0.006, 3.554, 7.237], [-4.611, 6.21, 7.239], [-1.533, 6.212, 7.249], [-3.071, 3.554, 7.252], [1.53, 2.662, 7.845], [-3.084, 10.643, 7.848], [-4.619, 7.987, 7.858], [-1.532, 7.987, 7.877], [0.008, 5.327, 7.886], [-3.073, 5.331, 7.895], [-1.536, 2.662, 7.891], [1.522, 2.662, 9.718], [-3.094, 10.63, 9.726], [-4.629, 7.99, 9.74], [-1.523, 7.986, 9.767], [0.022, 5.328, 9.778], [-3.068, 5.34, 9.793], [-1.532, 2.661, 9.793], [1.503, 0.883, 10.322], [-3.078, 8.853, 10.361], [3.061, 3.522, 10.359], [-1.51, 6.21, 10.411], [-4.617, 6.237, 10.417], [0.013, 3.555, 10.408], [-3.06, 3.567, 10.435], [1.326, 1.017, 12.163], [-3.075, 8.714, 12.231], [3.034, 3.33, 12.222], [-1.428, 6.225, 12.282], [-4.635, 6.379, 12.304], [0.136, 3.546, 12.297], [-3.058, 3.638, 12.324], [-6.312, 7.157, 13.793], [1.693, 4.505, 13.794], [0.044, 7.262, 13.848], [-1.459, 4.434, 13.947], [-4.758, 9.466, 14.03], [-0.173, 1.73, 14.117], [-2.903, 6.974, 14.235], [-5.72, 6.266, 16.073], [0.578, 3.867, 16.094], [-3.056, 4.536, 16.145], [-0.93, 6.245, 16.333], [-1.612, 2.374, 16.371], [1.396, 1.079, 16.386], [3.733, 2.499, 16.339], [-3.592, 7.762, 16.518], [-4.422, 5.598, 18.478], [-1.609, 4.358, 18.526], [-2.563, 9.76, 18.588], [2.262, 3.03, 18.533], [-2.073, 6.937, 18.465], [0.841, 5.35, 18.464], [-4.929, 8.425, 18.556], [-0.16, 2.009, 18.513], [-0.637, 6.276, 20.731], [-2.27, 2.403, 20.75], [-3.448, 7.699, 20.725], [1.524, 1.062, 20.76], [-2.94, 4.897, 20.702], [0.176, 3.51, 20.76], [-5.795, 6.367, 20.715], [3.689, 2.758, 20.777], [-1.652, 4.328, 22.945], [2.203, 2.989, 22.987], [-4.383, 5.694, 22.883], [-2.551, 9.777, 22.935], [0.806, 5.275, 22.981], [-0.255, 1.985, 23.031], [-2.011, 6.984, 22.92], [-4.85, 8.467, 22.954]]}, "structure_relaxed_in_r2scan": {"lattice_angstrom": [[4.614, 2.664, 0.0], [-7.689, 7.991, 0.0], [-1.802, -0.272, 40.131]], "species": ["Ta", "Ta", "Ru", "Ta", "Ru", "Ru", "Ru", "Ta", "Ru", "Ru", "Ru", "Ru", "Si", "Ta", "Ta", "Si", "Ta", "Si", "Si", "Si", "Si", "Si", "Si", "Si", "C", "C", "C", "C", "C", "C", "C", "Si", "Si", "Si", "Si", "Si", "Si", "Si", "C", "C", "C", "C", "C", "C", "C", "Si", "Si", "Si", "Si", "Si", "Si", "Si", "C", "C", "C", "C", "C", "C", "C", "Si", "Si", "Si", "Si", "Si", "Si", "Si", "C", "C", "C", "C", "C", "C", "C", "Si", "Si", "Si", "Si", "Si", "Si", "Si", "C", "C", "C", "C", "C", "C", "C", "Si", "Si", "Si", "Si", "Si", "Si", "Si", "C", "C", "C", "C", "C", "C", "C", "Si", "Si", "Si", "Si", "Si", "Si", "Si", "C", "C", "C", "C", "C", "C", "C", "Si", "Si", "Si", "Si", "Si", "Si", "Si", "C", "C", "C", "C", "C", "C", "C", "Si", "Si", "Si", "Si", "Si", "Si", "Si", "C", "C", "C", "C", "C", "C", "C", "Si", "Si", "Si", "Si", "Si", "Si", "Si", "Ru", "Ru", "Ru", "Ru", "Ta", "Ta", "Ta", "Ta", "Ta", "Ta", "Ru", "Ru", "Ru", "Ta", "Ru", "Ru", "Ru", "Ru", "Ru", "Ta", "Ta", "Ta", "Ta", "Ru", "Ru", "Ru", "Ru", "Ta", "Ta", "Ta", "Ta", "Ru", "Ru", "Ru", "Ru", "Ta", "Ta", "Ta", "Ta"], "cartesian_positions_angstrom": [[-1.112, 5.431, -15.111], [-3.896, 6.835, -15.032], [-3.42, 4.135, -15.119], [0.948, 0.484, -15.046], [-1.578, 8.176, -15.049], [-4.255, 9.415, -15.066], [-0.527, 2.895, -15.057], [1.993, 3.799, -14.756], [0.149, 5.053, -12.959], [-5.276, 7.506, -12.952], [-2.588, 6.142, -12.952], [-0.393, 0.746, -12.986], [2.414, 1.897, -12.946], [-4.843, 4.894, -12.732], [-2.077, 3.35, -12.831], [0.472, 2.864, -12.446], [-2.905, 8.803, -12.481], [-4.715, 7.921, -10.486], [0.016, 5.337, -10.457], [-3.062, 5.351, -10.406], [-0.022, 0.124, -10.52], [-1.44, 7.914, -10.395], [-1.557, 2.709, -10.354], [1.519, 2.686, -10.292], [-3.084, 8.883, -10.001], [-3.1, 3.588, -9.713], [-4.601, 6.228, -9.712], [-1.525, 6.185, -9.718], [1.524, 0.894, -9.763], [-0.01, 3.581, -9.68], [3.061, 3.577, -9.754], [-3.078, 8.882, -7.958], [-4.604, 6.216, -7.856], [-3.082, 3.569, -7.843], [-1.527, 6.202, -7.852], [-6.161, 8.876, -7.885], [-0.002, 3.568, -7.829], [3.077, 3.565, -7.868], [-3.068, 7.126, -7.27], [-6.165, 7.097, -7.279], [-0.007, 7.114, -7.216], [-4.608, 9.762, -7.286], [-1.544, 4.444, -7.204], [1.544, 4.451, -7.222], [0.002, 1.779, -7.237], [0.003, 1.774, -5.351], [-6.159, 7.099, -5.368], [-4.608, 9.762, -5.371], [-0.001, 7.107, -5.339], [-3.07, 7.118, -5.363], [1.544, 4.441, -5.341], [-1.54, 4.439, -5.332], [1.541, 0.886, -4.729], [-4.611, 6.227, -4.728], [-3.077, 8.886, -4.722], [-3.079, 3.553, -4.705], [-1.542, 6.22, -4.714], [3.08, 3.546, -4.72], [0.003, 3.551, -4.711], [1.538, 0.888, -2.832], [-4.614, 6.215, -2.832], [-3.076, 8.879, -2.832], [-3.076, 3.552, -2.832], [-1.538, 6.215, -2.832], [3.076, 3.552, -2.832], [0.0, 3.552, -2.832], [-4.614, 7.991, -2.209], [-3.076, 5.327, -2.209], [-1.538, 7.991, -2.209], [-1.538, 2.664, -2.209], [0.0, 5.327, -2.209], [0.0, 0.0, -2.209], [1.538, 2.664, -2.209], [-4.614, 7.991, -0.315], [-3.076, 5.327, -0.315], [-1.538, 7.991, -0.315], [-1.538, 2.664, -0.315], [0.0, 5.327, -0.315], [0.0, 0.0, -0.315], [1.538, 2.664, -0.315], [1.538, 0.888, 0.315], [-4.614, 6.215, 0.315], [-3.076, 8.879, 0.315], [-3.076, 3.552, 0.315], [-1.538, 6.215, 0.315], [3.076, 3.552, 0.315], [0.0, 3.552, 0.315], [1.538, 0.888, 2.203], [-4.614, 6.215, 2.203], [-3.076, 8.879, 2.203], [-3.076, 3.552, 2.203], [-1.538, 6.215, 2.203], [3.076, 3.552, 2.203], [0.0, 3.552, 2.203], [0.0, 1.776, 2.826], [-6.152, 7.103, 2.826], [-4.614, 9.767, 2.826], [0.0, 7.103, 2.826], [-3.076, 7.103, 2.826], [1.538, 4.44, 2.826], [-1.538, 4.44, 2.826], [0.002, 1.781, 4.716], [-6.151, 7.104, 4.715], [-4.614, 9.777, 4.716], [0.005, 7.104, 4.723], [-3.071, 7.104, 4.717], [1.534, 4.445, 4.723], [-1.537, 4.446, 4.722], [1.54, 0.892, 5.342], [-4.609, 6.218, 5.349], [-3.077, 8.88, 5.342], [-3.07, 3.558, 5.367], [-1.535, 6.219, 5.362], [3.075, 3.566, 5.353], [-0.004, 3.556, 5.36], [1.53, 0.892, 7.22], [-3.078, 8.876, 7.22], [3.072, 3.561, 7.238], [0.001, 3.559, 7.249], [-4.609, 6.212, 7.232], [-1.53, 6.22, 7.253], [-3.069, 3.564, 7.261], [1.536, 2.668, 7.861], [-3.082, 10.649, 7.836], [-4.625, 7.991, 7.828], [-1.533, 7.998, 7.861], [0.014, 5.335, 7.883], [-3.072, 5.343, 7.904], [-1.532, 2.672, 7.896], [1.532, 2.668, 9.75], [-3.093, 10.632, 9.712], [-4.649, 7.99, 9.702], [-1.529, 7.995, 9.75], [0.03, 5.344, 9.777], [-3.07, 5.353, 9.82], [-1.521, 2.674, 9.809], [1.497, 0.879, 10.331], [-3.102, 8.843, 10.318], [3.085, 3.526, 10.377], [-1.5, 6.233, 10.401], [-4.642, 6.262, 10.419], [0.026, 3.575, 10.42], [-3.049, 3.578, 10.457], [1.33, 0.894, 12.194], [-3.24, 8.583, 12.152], [3.203, 3.354, 12.247], [-1.343, 6.281, 12.273], [-4.753, 6.481, 12.326], [0.143, 3.66, 12.309], [-3.033, 3.617, 12.366], [-6.623, 7.052, 13.762], [1.82, 4.435, 13.8], [0.082, 7.391, 13.834], [-1.425, 4.54, 13.945], [-4.792, 9.433, 14.036], [-0.049, 1.882, 14.115], [-2.878, 6.975, 14.163], [-5.617, 6.527, 16.031], [0.596, 4.021, 16.123], [-2.955, 4.718, 16.179], [-0.857, 6.494, 16.287], [-1.623, 2.538, 16.352], [1.416, 1.314, 16.349], [3.749, 2.714, 16.269], [-3.502, 8.026, 16.384], [-4.355, 5.86, 18.428], [-1.534, 4.591, 18.47], [-2.521, 9.948, 18.515], [2.281, 3.225, 18.483], [-2.006, 7.175, 18.387], [0.914, 5.569, 18.424], [-4.872, 8.641, 18.491], [-0.148, 2.186, 18.545], [-0.579, 6.531, 20.663], [-2.167, 2.622, 20.698], [-3.4, 7.882, 20.658], [1.528, 1.229, 20.687], [-2.862, 5.101, 20.632], [0.258, 3.751, 20.703], [-5.752, 6.568, 20.633], [3.674, 2.89, 20.717], [-1.578, 4.601, 22.87], [2.223, 3.164, 22.934], [-4.326, 5.9, 22.838], [-2.51, 9.93, 22.863], [0.901, 5.478, 22.91], [-0.226, 2.155, 22.925], [-1.963, 7.188, 22.856], [-4.817, 8.636, 22.856]]}}, {"contact_face": "(100)", "contact_strains_percent": [4.9, 0.9], "area_angstrom2": 65.5, "formula": "C60Ru31Si64Ta31", "electron_barrier_eV": 1.42, "hole_barrier_eV": 1.71, "interface_energy_J_per_m2": 1.12, "rough_electron_barrier_at_the_opposite_face_eV": 0.74, "k_mesh": [4, 4, 1], "largest_force_eV_per_angstrom": 0.263, "relaxation_settled": true, "thickest_mixed_layer_angstrom": 1.6, "contact_atoms": 62, "contact_atoms_over_3.6_angstrom_from_the_semiconductors": 36, "structure_from_the_learned_potential": {"lattice_angstrom": [[6.152, 0.0, 0.0], [0.0, 10.655, 0.0], [1.311, -1.749, 35.124]], "species": ["Ta", "Ta", "Ta", "Ta", "Ta", "Ta", "Ru", "Ru", "Ru", "Ru", "Ru", "Ru", "C", "Ta", "Ta", "Ta", "Ta", "C", "Ta", "C", "C", "Ta", "Ta", "Ru", "Si", "Si", "Si", "Si", "Si", "Si", "Si", "Si", "C", "C", "C", "C", "C", "C", "C", "C", "Si", "Si", "Si", "Si", "Si", "Si", "Si", "Si", "C", "C", "C", "C", "C", "C", "C", "C", "Si", "Si", "Si", "Si", "Si", "Si", "Si", "Si", "C", "C", "C", "C", "C", "C", "C", "C", "Si", "Si", "Si", "Si", "Si", "Si", "Si", "Si", "C", "C", "C", "C", "C", "C", "C", "C", "Si", "Si", "Si", "Si", "Si", "Si", "Si", "Si", "C", "C", "C", "C", "C", "C", "C", "C", "Si", "Si", "Si", "Si", "Si", "Si", "Si", "Si", "C", "C", "C", "C", "C", "C", "C", "C", "Si", "Si", "Si", "Si", "Si", "Si", "Si", "Si", "C", "C", "C", "C", "C", "C", "C", "C", "Si", "Si", "Si", "Si", "Si", "Si", "Si", "Si", "Ru", "Ru", "Ru", "Ru", "Ru", "Ru", "Ta", "Ta", "Ta", "Ta", "Ta", "Ta", "Ru", "Ru", "Ru", "Ru", "Ru", "Ru", "Ta", "Ta", "Ta", "Ta", "Ta", "Ta", "Ru", "Ru", "Ru", "Ru", "Ru", "Ru", "Ta", "Ta", "Ta", "Ta", "Ta", "Ta", "Ru", "Ru", "Ru", "Ru", "Ru", "Ru"], "cartesian_positions_angstrom": [[1.265, 4.931, -13.76], [4.387, 4.958, -13.767], [1.505, 1.503, -13.596], [4.571, 1.509, -13.597], [4.57, 8.588, -13.062], [1.488, 8.637, -12.996], [3.032, 10.647, -12.094], [2.968, 3.339, -12.182], [6.047, 3.293, -12.16], [2.861, 6.327, -12.184], [5.987, 6.441, -12.153], [6.072, 10.743, -11.967], [1.333, 7.591, -11.126], [1.494, 1.842, -10.391], [4.492, 1.877, -10.387], [4.573, 4.89, -10.366], [1.473, 4.905, -10.346], [2.999, 0.406, -10.019], [1.502, 9.551, -9.983], [3.001, 3.411, -9.893], [6.097, 3.354, -9.865], [4.626, 9.733, -9.876], [3.153, 7.276, -9.847], [0.097, 7.09, -9.513], [3.059, 3.489, -7.96], [6.137, 3.486, -7.946], [1.496, 0.948, -7.896], [4.645, 0.957, -7.873], [4.635, 6.177, -7.857], [1.54, 6.19, -7.849], [0.004, 8.878, -7.838], [3.073, 8.892, -7.817], [1.53, 4.403, -7.316], [4.599, 4.395, -7.316], [4.616, 9.798, -7.29], [1.535, 9.797, -7.283], [3.089, 7.089, -7.275], [3.068, 1.766, -7.225], [-0.002, 7.095, -7.204], [-0.002, 1.791, -7.164], [3.084, 7.1, -5.354], [4.619, 9.786, -5.358], [3.073, 1.777, -5.342], [4.609, 4.428, -5.371], [0.005, 7.102, -5.336], [1.541, 9.786, -5.354], [0.001, 1.786, -5.314], [1.536, 4.43, -5.371], [4.615, 6.209, -4.739], [0.003, 8.886, -4.74], [4.612, 0.891, -4.718], [-0.001, 3.563, -4.728], [1.546, 6.211, -4.74], [3.082, 8.883, -4.748], [1.539, 0.89, -4.715], [3.073, 3.554, -4.736], [4.614, 6.215, -2.832], [0.0, 8.879, -2.832], [4.614, 0.888, -2.832], [0.0, 3.552, -2.832], [1.538, 6.215, -2.832], [3.076, 8.879, -2.832], [1.538, 0.888, -2.832], [3.076, 3.552, -2.832], [6.152, 5.327, -2.209], [1.538, 7.991, -2.209], [0.0, 0.0, -2.209], [1.538, 2.664, -2.209], [3.076, 5.327, -2.209], [4.614, 7.991, -2.209], [3.076, 10.655, -2.209], [4.614, 2.664, -2.209], [6.152, 5.327, -0.315], [1.538, 7.991, -0.315], [0.0, 0.0, -0.315], [1.538, 2.664, -0.315], [3.076, 5.327, -0.315], [4.614, 7.991, -0.315], [3.076, 10.655, -0.315], [4.614, 2.664, -0.315], [4.614, 6.215, 0.315], [0.0, 8.879, 0.315], [4.614, 0.888, 0.315], [0.0, 3.552, 0.315], [1.538, 6.215, 0.315], [3.076, 8.879, 0.315], [1.538, 0.888, 0.315], [3.076, 3.552, 0.315], [4.614, 6.215, 2.203], [0.0, 8.879, 2.203], [4.614, 0.888, 2.203], [0.0, 3.552, 2.203], [1.538, 6.215, 2.203], [3.076, 8.879, 2.203], [1.538, 0.888, 2.203], [3.076, 3.552, 2.203], [3.076, 7.103, 2.826], [4.614, 9.767, 2.826], [3.076, 1.776, 2.826], [4.614, 4.44, 2.826], [0.0, 7.103, 2.826], [1.538, 9.767, 2.826], [0.0, 1.776, 2.826], [1.538, 4.44, 2.826], [3.075, 7.122, 4.69], [4.614, 9.773, 4.75], [3.078, 1.76, 4.745], [4.615, 4.427, 4.699], [-0.002, 7.124, 4.69], [1.537, 9.775, 4.75], [0.006, 1.759, 4.748], [1.537, 4.427, 4.699], [4.613, 6.222, 5.268], [0.001, 8.883, 5.392], [4.617, 0.885, 5.426], [0.0, 3.539, 5.348], [1.535, 6.222, 5.268], [3.074, 8.883, 5.389], [1.543, 0.885, 5.435], [3.076, 3.541, 5.334], [4.613, 6.222, 7.106], [1.536, 6.222, 7.105], [3.074, 3.546, 7.208], [-0.002, 3.541, 7.234], [-0.003, 8.871, 7.304], [3.074, 8.87, 7.301], [4.608, 0.887, 7.368], [1.532, 0.888, 7.374], [3.075, 5.338, 7.689], [-0.0, 5.336, 7.692], [4.61, 7.935, 7.856], [1.535, 7.936, 7.855], [4.608, 2.712, 7.918], [1.539, 2.715, 7.917], [-0.007, 10.635, 8.002], [3.072, 10.633, 8.005], [3.074, 5.636, 9.487], [-0.002, 5.633, 9.486], [4.625, 7.559, 9.732], [1.531, 7.559, 9.732], [4.396, 2.994, 9.813], [1.755, 2.996, 9.813], [0.008, 10.585, 9.947], [3.083, 10.552, 9.95], [1.531, 5.134, 11.127], [4.616, 5.134, 11.127], [1.543, 9.156, 11.347], [4.622, 9.157, 11.345], [4.625, 1.265, 11.349], [1.546, 1.264, 11.35], [3.072, 7.12, 12.267], [-0.004, 7.108, 12.269], [-0.003, 3.248, 12.311], [3.073, 3.263, 12.349], [0.016, 10.533, 13.043], [3.092, 10.521, 13.055], [1.525, 5.178, 13.998], [4.601, 5.179, 13.998], [1.517, 8.384, 14.125], [4.592, 8.382, 14.12], [4.613, 1.975, 14.147], [1.535, 1.975, 14.148], [6.147, 10.511, 15.719], [6.117, 6.819, 15.5], [6.141, 3.516, 15.573], [3.074, 10.51, 15.726], [3.042, 6.817, 15.499], [3.065, 3.514, 15.582], [1.533, 1.911, 17.112], [1.446, 8.382, 17.113], [1.512, 5.223, 17.127], [4.606, 1.908, 17.11], [4.523, 8.38, 17.098], [4.587, 5.222, 17.126], [5.939, 10.378, 18.354], [6.01, 6.941, 18.735], [6.244, 3.468, 18.705], [2.866, 10.379, 18.361], [2.937, 6.945, 18.734], [3.171, 3.473, 18.72], [1.301, 1.287, 20.002], [1.319, 8.614, 20.178], [1.336, 5.403, 20.181], [4.379, 1.294, 19.999], [4.415, 8.626, 20.121], [4.419, 5.41, 20.181]]}, "structure_relaxed_in_r2scan": {"lattice_angstrom": [[6.152, 0.0, 0.0], [0.0, 10.655, 0.0], [1.643, -1.613, 35.077]], "species": ["Ta", "Ta", "Ta", "Ta", "Ta", "Ta", "Ru", "Ru", "Ru", "Ru", "Ru", "Ru", "C", "Ta", "Ta", "Ta", "Ta", "C", "Ta", "C", "C", "Ta", "Ta", "Ru", "Si", "Si", "Si", "Si", "Si", "Si", "Si", "Si", "C", "C", "C", "C", "C", "C", "C", "C", "Si", "Si", "Si", "Si", "Si", "Si", "Si", "Si", "C", "C", "C", "C", "C", "C", "C", "C", "Si", "Si", "Si", "Si", "Si", "Si", "Si", "Si", "C", "C", "C", "C", "C", "C", "C", "C", "Si", "Si", "Si", "Si", "Si", "Si", "Si", "Si", "C", "C", "C", "C", "C", "C", "C", "C", "Si", "Si", "Si", "Si", "Si", "Si", "Si", "Si", "C", "C", "C", "C", "C", "C", "C", "C", "Si", "Si", "Si", "Si", "Si", "Si", "Si", "Si", "C", "C", "C", "C", "C", "C", "C", "C", "Si", "Si", "Si", "Si", "Si", "Si", "Si", "Si", "C", "C", "C", "C", "C", "C", "C", "C", "Si", "Si", "Si", "Si", "Si", "Si", "Si", "Si", "Ru", "Ru", "Ru", "Ru", "Ru", "Ru", "Ta", "Ta", "Ta", "Ta", "Ta", "Ta", "Ru", "Ru", "Ru", "Ru", "Ru", "Ru", "Ta", "Ta", "Ta", "Ta", "Ta", "Ta", "Ru", "Ru", "Ru", "Ru", "Ru", "Ru", "Ta", "Ta", "Ta", "Ta", "Ta", "Ta", "Ru", "Ru", "Ru", "Ru", "Ru", "Ru"], "cartesian_positions_angstrom": [[1.339, 4.905, -13.686], [4.482, 4.968, -13.643], [1.423, 1.515, -13.627], [4.493, 1.559, -13.613], [4.486, 8.649, -13.144], [1.401, 8.694, -13.034], [3.005, 10.681, -12.123], [2.936, 3.278, -12.17], [6.041, 3.281, -12.131], [2.798, 6.385, -12.248], [5.95, 6.606, -12.191], [6.035, 10.788, -11.954], [1.41, 7.576, -11.128], [1.461, 1.84, -10.404], [4.454, 1.87, -10.396], [4.51, 4.897, -10.495], [1.429, 4.933, -10.434], [2.951, 0.376, -10.05], [1.502, 9.486, -10.111], [2.962, 3.446, -9.892], [6.052, 3.355, -9.859], [4.633, 9.787, -9.884], [3.179, 7.261, -9.796], [0.085, 7.116, -9.508], [3.06, 3.5, -7.958], [6.134, 3.485, -7.958], [1.507, 0.978, -7.899], [4.646, 0.972, -7.852], [4.64, 6.155, -7.893], [1.551, 6.186, -7.887], [0.023, 8.886, -7.85], [3.063, 8.91, -7.832], [1.529, 4.405, -7.318], [4.605, 4.392, -7.298], [4.618, 9.805, -7.278], [1.539, 9.821, -7.259], [3.1, 7.102, -7.282], [3.075, 1.779, -7.214], [0.008, 7.093, -7.213], [-0.002, 1.797, -7.153], [3.083, 7.1, -5.368], [4.613, 9.78, -5.352], [3.076, 1.78, -5.342], [4.611, 4.428, -5.376], [0.001, 7.099, -5.35], [1.538, 9.783, -5.348], [-0.003, 1.788, -5.314], [1.533, 4.432, -5.382], [4.614, 6.212, -4.736], [-0.001, 8.88, -4.735], [4.612, 0.884, -4.706], [-0.002, 3.565, -4.718], [1.543, 6.214, -4.741], [3.076, 8.877, -4.74], [1.538, 0.888, -4.707], [3.071, 3.558, -4.73], [4.614, 6.215, -2.832], [0.0, 8.879, -2.832], [4.614, 0.888, -2.832], [0.0, 3.552, -2.832], [1.538, 6.215, -2.832], [3.076, 8.879, -2.832], [1.538, 0.888, -2.832], [3.076, 3.552, -2.832], [6.152, 5.327, -2.209], [1.538, 7.991, -2.209], [0.0, 0.0, -2.209], [1.538, 2.664, -2.209], [3.076, 5.327, -2.209], [4.614, 7.991, -2.209], [3.076, 10.655, -2.209], [4.614, 2.664, -2.209], [6.152, 5.327, -0.315], [1.538, 7.991, -0.315], [0.0, 0.0, -0.315], [1.538, 2.664, -0.315], [3.076, 5.327, -0.315], [4.614, 7.991, -0.315], [3.076, 10.655, -0.315], [4.614, 2.664, -0.315], [4.614, 6.215, 0.315], [0.0, 8.879, 0.315], [4.614, 0.888, 0.315], [0.0, 3.552, 0.315], [1.538, 6.215, 0.315], [3.076, 8.879, 0.315], [1.538, 0.888, 0.315], [3.076, 3.552, 0.315], [4.614, 6.215, 2.203], [0.0, 8.879, 2.203], [4.614, 0.888, 2.203], [0.0, 3.552, 2.203], [1.538, 6.215, 2.203], [3.076, 8.879, 2.203], [1.538, 0.888, 2.203], [3.076, 3.552, 2.203], [3.076, 7.103, 2.826], [4.614, 9.767, 2.826], [3.076, 1.776, 2.826], [4.614, 4.44, 2.826], [0.0, 7.103, 2.826], [1.538, 9.767, 2.826], [0.0, 1.776, 2.826], [1.538, 4.44, 2.826], [3.075, 7.123, 4.707], [4.616, 9.766, 4.76], [3.076, 1.757, 4.735], [4.62, 4.432, 4.698], [-0.002, 7.118, 4.708], [1.536, 9.769, 4.76], [0.002, 1.759, 4.742], [1.531, 4.433, 4.698], [4.608, 6.218, 5.288], [0.001, 8.875, 5.399], [4.611, 0.883, 5.411], [-0.001, 3.539, 5.325], [1.54, 6.219, 5.288], [3.075, 8.882, 5.405], [1.542, 0.884, 5.415], [3.075, 3.543, 5.301], [4.612, 6.217, 7.139], [1.539, 6.218, 7.139], [3.077, 3.535, 7.16], [-0.0, 3.544, 7.196], [0.002, 8.865, 7.317], [3.078, 8.862, 7.346], [4.62, 0.884, 7.354], [1.534, 0.884, 7.356], [3.075, 5.312, 7.689], [-0.0, 5.326, 7.708], [4.616, 7.921, 7.891], [1.539, 7.922, 7.892], [4.611, 2.713, 7.869], [1.541, 2.715, 7.868], [-0.0, 10.643, 7.994], [3.077, 10.651, 7.994], [3.075, 5.076, 9.502], [-0.001, 5.499, 9.512], [4.844, 7.586, 9.768], [1.307, 7.585, 9.768], [4.468, 3.058, 9.754], [1.683, 3.058, 9.754], [0.0, 10.648, 9.94], [3.074, 10.641, 9.944], [1.538, 5.34, 11.168], [4.612, 5.34, 11.168], [1.536, 9.277, 11.333], [4.614, 9.278, 11.331], [4.612, 1.365, 11.316], [1.54, 1.365, 11.316], [3.073, 7.264, 12.283], [-0.003, 7.25, 12.349], [-0.003, 3.38, 12.274], [3.072, 3.39, 12.328], [0.0, 10.648, 13.072], [3.076, 10.648, 13.067], [1.532, 5.304, 13.988], [4.607, 5.307, 13.988], [1.538, 8.532, 14.111], [4.6, 8.532, 14.107], [4.613, 2.11, 14.09], [1.528, 2.109, 14.09], [6.141, 10.637, 15.716], [6.142, 6.955, 15.502], [6.146, 3.67, 15.509], [3.067, 10.641, 15.712], [3.066, 6.951, 15.505], [3.069, 3.666, 15.503], [1.526, 2.069, 17.061], [1.521, 8.536, 17.086], [1.525, 5.334, 17.098], [4.602, 2.062, 17.061], [4.599, 8.528, 17.072], [4.602, 5.327, 17.098], [6.127, 10.523, 18.323], [6.128, 7.052, 18.7], [6.146, 3.593, 18.658], [3.054, 10.545, 18.316], [3.056, 7.074, 18.728], [3.076, 3.611, 18.625], [1.514, 1.468, 19.959], [1.508, 8.781, 20.118], [1.501, 5.461, 20.098], [4.586, 1.474, 19.967], [4.601, 8.793, 20.066], [4.569, 5.469, 20.095]]}}, {"contact_face": "(110)", "contact_strains_percent": [1.4, -0.3], "area_angstrom2": 73.7, "formula": "C73Ru33Si81Ta35", "electron_barrier_eV": 0.92, "hole_barrier_eV": 2.21, "interface_energy_J_per_m2": 1.34, "rough_electron_barrier_at_the_opposite_face_eV": 0.91, "k_mesh": [4, 4, 1], "largest_force_eV_per_angstrom": 0.091, "relaxation_settled": true, "thickest_mixed_layer_angstrom": 0.0, "contact_atoms": 68, "contact_atoms_over_3.6_angstrom_from_the_semiconductors": 50, "structure_from_the_learned_potential": {"lattice_angstrom": [[6.152, 5.327, 0.0], [-4.614, 7.991, 0.0], [2.304, 1.985, 36.932]], "species": ["Ru", "Ta", "Ru", "Ru", "Ru", "Ta", "Ru", "Ta", "Ta", "Ta", "Ru", "Ru", "Ta", "Ta", "Ta", "Ta", "Ta", "Ru", "Ru", "Si", "Si", "Si", "Si", "Si", "Si", "Si", "Si", "Si", "C", "C", "C", "C", "C", "C", "C", "C", "C", "Si", "Si", "Si", "Si", "Si", "Si", "Si", "Si", "Si", "C", "C", "C", "C", "C", "C", "C", "C", "C", "Si", "Si", "Si", "Si", "Si", "Si", "Si", "Si", "Si", "C", "C", "C", "C", "C", "C", "C", "C", "C", "Si", "Si", "Si", "Si", "Si", "Si", "Si", "Si", "Si", "C", "C", "C", "C", "C", "C", "C", "C", "C", "Si", "Si", "Si", "Si", "Si", "Si", "Si", "Si", "Si", "C", "C", "C", "C", "C", "C", "C", "C", "C", "Si", "Si", "Si", "Si", "Si", "Si", "Si", "Si", "Si", "C", "C", "C", "C", "C", "C", "C", "C", "C", "Si", "Si", "Si", "Si", "Si", "Si", "Si", "Si", "Si", "C", "C", "C", "C", "C", "C", "C", "C", "C", "Si", "Si", "Si", "Si", "Si", "Si", "Si", "Si", "Si", "C", "C", "C", "C", "C", "C", "C", "C", "C", "Si", "Si", "Si", "Si", "Si", "Si", "Si", "Si", "Si", "C", "Ru", "Ru", "Ru", "Ru", "Ta", "Ta", "Ta", "Ta", "Ta", "Ta", "Ta", "Ta", "Ru", "Ru", "Ru", "Ta", "Ru", "Ru", "Ta", "Ru", "Ru", "Ru", "Ru", "Ru", "Ta", "Ta", "Ta", "Ta", "Ta", "Ru", "Ru", "Ru", "Ru", "Ru", "Ta", "Ta", "Ta", "Ta", "Ta", "Ru", "Ru", "Ru", "Ru", "Ru", "Ta", "Ta", "Ta", "Ta", "Ta"], "cartesian_positions_angstrom": [[2.376, 10.747, -14.677], [-2.216, 7.63, -14.607], [0.07, 1.68, -14.633], [3.173, 6.644, -14.612], [0.146, 5.872, -14.572], [4.994, 4.687, -14.512], [-0.722, 10.182, -14.483], [-1.63, 3.814, -14.588], [1.834, 3.813, -14.358], [1.144, 8.373, -14.315], [-0.004, 3.683, -12.482], [3.022, 8.858, -12.482], [-1.575, 6.141, -12.446], [-3.017, 9.094, -12.456], [1.589, 6.195, -12.361], [4.671, 6.381, -12.353], [1.471, 11.387, -12.351], [3.106, 3.484, -12.088], [-0.062, 8.938, -12.079], [-4.588, 7.996, -10.413], [1.576, 8.032, -10.403], [-0.002, 5.274, -10.399], [-1.533, 7.981, -10.392], [3.114, 5.322, -10.386], [-1.534, 2.757, -10.395], [3.063, 10.585, -10.39], [1.49, 2.728, -10.372], [-0.042, 10.622, -10.293], [1.544, 6.22, -9.825], [-1.549, 6.195, -9.818], [4.637, 6.252, -9.815], [-3.064, 8.903, -9.81], [1.529, 11.528, -9.795], [0.004, 8.847, -9.719], [3.062, 3.563, -9.719], [3.076, 8.871, -9.68], [-0.009, 3.564, -9.666], [1.541, 6.216, -7.897], [4.622, 6.23, -7.896], [-1.539, 6.208, -7.891], [-3.072, 8.892, -7.888], [1.537, 11.541, -7.883], [0.001, 8.872, -7.848], [3.07, 3.559, -7.844], [3.074, 8.879, -7.82], [-0.004, 3.56, -7.81], [-3.073, 7.109, -7.287], [4.619, 4.451, -7.276], [-0.0, 7.092, -7.271], [3.076, 7.093, -7.261], [0.003, 1.772, -7.254], [-1.539, 9.768, -7.257], [1.531, 9.773, -7.247], [1.54, 4.453, -7.246], [-1.544, 4.451, -7.234], [4.618, 4.445, -5.358], [0.0, 1.772, -5.348], [1.541, 4.447, -5.344], [1.535, 9.772, -5.346], [-3.074, 7.106, -5.362], [-1.539, 9.766, -5.35], [3.075, 7.099, -5.351], [-1.54, 4.447, -5.339], [0.001, 7.1, -5.355], [1.54, 11.548, -4.73], [-3.076, 8.878, -4.728], [3.08, 3.553, -4.73], [3.073, 8.878, -4.727], [-1.539, 6.222, -4.726], [-0.001, 8.877, -4.729], [4.613, 6.215, -4.726], [0.001, 3.552, -4.727], [1.537, 6.218, -4.723], [1.538, 11.543, -2.832], [-3.076, 8.879, -2.832], [3.076, 3.552, -2.832], [3.076, 8.879, -2.832], [-1.538, 6.215, -2.832], [0.0, 8.879, -2.832], [4.614, 6.215, -2.832], [0.0, 3.552, -2.832], [1.538, 6.215, -2.832], [-3.076, 5.327, -2.209], [-1.538, 7.991, -2.209], [0.0, 10.655, -2.209], [-1.538, 2.664, -2.209], [0.0, 5.327, -2.209], [1.538, 7.991, -2.209], [0.0, 0.0, -2.209], [1.538, 2.664, -2.209], [3.076, 5.327, -2.209], [-3.076, 5.327, -0.315], [-1.538, 7.991, -0.315], [0.0, 10.655, -0.315], [-1.538, 2.664, -0.315], [0.0, 5.327, -0.315], [1.538, 7.991, -0.315], [0.0, 0.0, -0.315], [1.538, 2.664, -0.315], [3.076, 5.327, -0.315], [1.538, 11.543, 0.315], [-3.076, 8.879, 0.315], [3.076, 3.552, 0.315], [3.076, 8.879, 0.315], [-1.538, 6.215, 0.315], [0.0, 8.879, 0.315], [4.614, 6.215, 0.315], [0.0, 3.552, 0.315], [1.538, 6.215, 0.315], [1.538, 11.543, 2.203], [-3.076, 8.879, 2.203], [3.076, 3.552, 2.203], [3.076, 8.879, 2.203], [-1.538, 6.215, 2.203], [0.0, 8.879, 2.203], [4.614, 6.215, 2.203], [0.0, 3.552, 2.203], [1.538, 6.215, 2.203], [4.614, 4.44, 2.826], [0.0, 1.776, 2.826], [1.538, 4.44, 2.826], [1.538, 9.767, 2.826], [-3.076, 7.103, 2.826], [-1.538, 9.767, 2.826], [3.076, 7.103, 2.826], [-1.538, 4.44, 2.826], [0.0, 7.103, 2.826], [4.615, 4.436, 4.718], [0.0, 1.777, 4.715], [1.546, 4.442, 4.716], [1.534, 9.768, 4.715], [-3.082, 7.1, 4.718], [-1.54, 9.764, 4.716], [3.076, 7.108, 4.712], [-1.534, 4.441, 4.713], [-0.001, 7.102, 4.716], [1.534, 11.537, 5.37], [-3.08, 8.876, 5.358], [3.08, 3.546, 5.364], [3.075, 8.886, 5.347], [-1.542, 6.214, 5.353], [-0.003, 8.876, 5.358], [4.61, 6.215, 5.347], [0.01, 3.557, 5.354], [1.541, 6.22, 5.356], [3.076, 8.893, 7.22], [4.606, 6.211, 7.222], [-1.549, 6.216, 7.23], [0.022, 3.559, 7.232], [1.544, 6.22, 7.234], [-3.085, 8.868, 7.239], [-0.007, 8.869, 7.236], [3.085, 3.535, 7.248], [1.53, 11.532, 7.26], [-1.524, 2.678, 7.802], [1.543, 8.0, 7.857], [0.002, 5.346, 7.852], [6.132, 5.326, 7.855], [3.07, 5.316, 7.86], [-1.546, 7.987, 7.865], [1.551, 2.646, 7.877], [-3.077, 5.324, 7.888], [-0.0, 10.623, 7.898], [-1.552, 2.716, 9.637], [1.598, 8.061, 9.72], [-0.044, 5.454, 9.715], [6.071, 5.332, 9.727], [1.575, 2.604, 9.754], [-1.565, 7.897, 9.744], [3.058, 5.241, 9.742], [-3.019, 5.386, 9.784], [-0.006, 10.564, 9.786], [1.552, 6.223, 10.431], [-0.053, 1.836, 11.27], [-1.428, 4.414, 11.258], [1.571, 9.741, 11.442], [-1.555, 9.654, 11.454], [3.188, 7.221, 11.524], [1.415, 4.277, 11.654], [4.523, 4.304, 11.566], [-3.186, 7.158, 11.607], [0.023, 7.193, 11.712], [-2.728, 4.951, 13.522], [1.231, 1.587, 13.613], [0.071, 9.507, 13.773], [-0.864, 3.125, 13.748], [2.97, 3.61, 13.819], [-1.707, 7.493, 13.8], [4.202, 5.979, 13.722], [1.425, 11.982, 13.801], [2.17, 7.925, 13.837], [0.608, 5.621, 13.913], [2.68, 5.774, 15.937], [1.9, 10.002, 15.937], [-0.397, 0.992, 15.905], [-1.311, 5.278, 15.866], [-1.92, 9.53, 15.926], [3.789, 8.169, 15.856], [-3.154, 7.161, 15.871], [0.952, 3.667, 15.891], [0.323, 7.584, 15.969], [4.423, 3.647, 15.968], [2.336, 7.911, 18.098], [1.425, 12.119, 18.109], [-0.846, 3.151, 18.039], [-1.664, 7.396, 18.038], [2.879, 3.657, 18.093], [-2.744, 4.996, 18.072], [1.199, 1.449, 18.037], [0.668, 5.702, 18.017], [0.071, 9.507, 18.114], [4.14, 5.954, 18.105], [1.99, 10.02, 20.281], [-0.421, 1.007, 20.236], [-1.208, 5.291, 20.175], [-1.945, 9.525, 20.181], [2.674, 5.784, 20.226], [-3.104, 7.145, 20.269], [0.944, 3.694, 20.069], [0.392, 7.662, 20.169], [4.385, 3.634, 20.384], [3.862, 8.169, 20.285]]}, "structure_relaxed_in_r2scan": {"lattice_angstrom": [[6.152, 5.327, 0.0], [-4.614, 7.991, 0.0], [2.207, 2.007, 36.938]], "species": ["Ru", "Ta", "Ru", "Ru", "Ru", "Ta", "Ru", "Ta", "Ta", "Ta", "Ru", "Ru", "Ta", "Ta", "Ta", "Ta", "Ta", "Ru", "Ru", "Si", "Si", "Si", "Si", "Si", "Si", "Si", "Si", "Si", "C", "C", "C", "C", "C", "C", "C", "C", "C", "Si", "Si", "Si", "Si", "Si", "Si", "Si", "Si", "Si", "C", "C", "C", "C", "C", "C", "C", "C", "C", "Si", "Si", "Si", "Si", "Si", "Si", "Si", "Si", "Si", "C", "C", "C", "C", "C", "C", "C", "C", "C", "Si", "Si", "Si", "Si", "Si", "Si", "Si", "Si", "Si", "C", "C", "C", "C", "C", "C", "C", "C", "C", "Si", "Si", "Si", "Si", "Si", "Si", "Si", "Si", "Si", "C", "C", "C", "C", "C", "C", "C", "C", "C", "Si", "Si", "Si", "Si", "Si", "Si", "Si", "Si", "Si", "C", "C", "C", "C", "C", "C", "C", "C", "C", "Si", "Si", "Si", "Si", "Si", "Si", "Si", "Si", "Si", "C", "C", "C", "C", "C", "C", "C", "C", "C", "Si", "Si", "Si", "Si", "Si", "Si", "Si", "Si", "Si", "C", "C", "C", "C", "C", "C", "C", "C", "C", "Si", "Si", "Si", "Si", "Si", "Si", "Si", "Si", "Si", "C", "Ru", "Ru", "Ru", "Ru", "Ta", "Ta", "Ta", "Ta", "Ta", "Ta", "Ta", "Ta", "Ru", "Ru", "Ru", "Ta", "Ru", "Ru", "Ta", "Ru", "Ru", "Ru", "Ru", "Ru", "Ta", "Ta", "Ta", "Ta", "Ta", "Ru", "Ru", "Ru", "Ru", "Ru", "Ta", "Ta", "Ta", "Ta", "Ta", "Ru", "Ru", "Ru", "Ru", "Ru", "Ta", "Ta", "Ta", "Ta", "Ta"], "cartesian_positions_angstrom": [[2.492, 10.775, -14.659], [-2.209, 7.711, -14.709], [0.122, 1.577, -14.597], [3.193, 6.524, -14.571], [0.09, 5.904, -14.571], [5.028, 4.586, -14.524], [-0.734, 10.162, -14.532], [-1.593, 3.762, -14.565], [1.812, 3.807, -14.415], [1.21, 8.359, -14.348], [-0.012, 3.626, -12.484], [3.087, 8.785, -12.48], [-1.609, 6.141, -12.475], [-3.002, 9.041, -12.468], [1.562, 6.186, -12.363], [4.672, 6.346, -12.346], [1.489, 11.338, -12.358], [3.044, 3.455, -12.154], [0.007, 8.928, -12.152], [-4.572, 7.974, -10.429], [1.579, 8.028, -10.412], [-0.008, 5.263, -10.422], [-1.519, 7.973, -10.421], [3.108, 5.302, -10.413], [-1.53, 2.757, -10.426], [3.068, 10.577, -10.413], [1.483, 2.726, -10.402], [-0.064, 10.608, -10.341], [1.544, 6.206, -9.819], [-1.551, 6.187, -9.81], [4.647, 6.233, -9.822], [-3.052, 8.893, -9.8], [1.524, 11.512, -9.793], [0.001, 8.842, -9.705], [3.054, 3.552, -9.704], [3.082, 8.87, -9.666], [-0.011, 3.557, -9.655], [1.541, 6.209, -7.91], [4.623, 6.221, -7.913], [-1.54, 6.204, -7.9], [-3.069, 8.884, -7.897], [1.533, 11.532, -7.894], [0.0, 8.863, -7.849], [3.067, 3.552, -7.848], [3.076, 8.876, -7.825], [-0.003, 3.554, -7.818], [-3.077, 7.1, -7.284], [4.618, 4.444, -7.27], [0.002, 7.083, -7.263], [3.08, 7.087, -7.259], [0.004, 1.764, -7.251], [-1.539, 9.761, -7.246], [1.531, 9.766, -7.235], [1.54, 4.449, -7.235], [-1.542, 4.446, -7.222], [4.618, 4.443, -5.364], [0.001, 1.769, -5.355], [1.541, 4.444, -5.346], [1.533, 9.77, -5.346], [-3.076, 7.101, -5.37], [-1.542, 9.764, -5.352], [3.076, 7.092, -5.358], [-1.541, 4.444, -5.339], [0.0, 7.095, -5.359], [1.539, 11.546, -4.724], [-3.078, 8.873, -4.724], [3.081, 3.551, -4.724], [3.072, 8.872, -4.723], [-1.54, 6.219, -4.72], [-0.003, 8.874, -4.724], [4.616, 6.213, -4.721], [0.001, 3.549, -4.721], [1.537, 6.215, -4.717], [1.538, 11.543, -2.832], [-3.076, 8.879, -2.832], [3.076, 3.552, -2.832], [3.076, 8.879, -2.832], [-1.538, 6.215, -2.832], [0.0, 8.879, -2.832], [4.614, 6.215, -2.832], [0.0, 3.552, -2.832], [1.538, 6.215, -2.832], [-3.076, 5.327, -2.209], [-1.538, 7.991, -2.209], [0.0, 10.655, -2.209], [-1.538, 2.664, -2.209], [0.0, 5.327, -2.209], [1.538, 7.991, -2.209], [0.0, 0.0, -2.209], [1.538, 2.664, -2.209], [3.076, 5.327, -2.209], [-3.076, 5.327, -0.315], [-1.538, 7.991, -0.315], [0.0, 10.655, -0.315], [-1.538, 2.664, -0.315], [0.0, 5.327, -0.315], [1.538, 7.991, -0.315], [0.0, 0.0, -0.315], [1.538, 2.664, -0.315], [3.076, 5.327, -0.315], [1.538, 11.543, 0.315], [-3.076, 8.879, 0.315], [3.076, 3.552, 0.315], [3.076, 8.879, 0.315], [-1.538, 6.215, 0.315], [0.0, 8.879, 0.315], [4.614, 6.215, 0.315], [0.0, 3.552, 0.315], [1.538, 6.215, 0.315], [1.538, 11.543, 2.203], [-3.076, 8.879, 2.203], [3.076, 3.552, 2.203], [3.076, 8.879, 2.203], [-1.538, 6.215, 2.203], [0.0, 8.879, 2.203], [4.614, 6.215, 2.203], [0.0, 3.552, 2.203], [1.538, 6.215, 2.203], [4.614, 4.44, 2.826], [0.0, 1.776, 2.826], [1.538, 4.44, 2.826], [1.538, 9.767, 2.826], [-3.076, 7.103, 2.826], [-1.538, 9.767, 2.826], [3.076, 7.103, 2.826], [-1.538, 4.44, 2.826], [0.0, 7.103, 2.826], [4.618, 4.439, 4.724], [0.001, 1.779, 4.722], [1.544, 4.441, 4.721], [1.534, 9.766, 4.72], [-3.085, 7.104, 4.722], [-1.538, 9.765, 4.722], [3.078, 7.11, 4.715], [-1.53, 4.443, 4.717], [0.003, 7.1, 4.719], [1.535, 11.536, 5.369], [-3.079, 8.88, 5.355], [3.083, 3.548, 5.356], [3.079, 8.889, 5.336], [-1.545, 6.218, 5.343], [-0.001, 8.872, 5.356], [4.611, 6.219, 5.345], [0.012, 3.558, 5.358], [1.546, 6.22, 5.352], [3.082, 8.899, 7.213], [4.61, 6.217, 7.232], [-1.556, 6.224, 7.225], [0.022, 3.57, 7.252], [1.548, 6.221, 7.242], [-3.086, 8.876, 7.25], [-0.004, 8.866, 7.248], [3.09, 3.537, 7.247], [1.529, 11.535, 7.274], [-1.525, 2.687, 7.81], [1.559, 7.997, 7.85], [-0.005, 5.366, 7.85], [6.13, 5.33, 7.872], [3.073, 5.318, 7.848], [-1.551, 7.989, 7.863], [1.558, 2.66, 7.884], [-3.077, 5.325, 7.888], [-0.001, 10.621, 7.898], [-1.589, 2.733, 9.66], [1.717, 8.036, 9.716], [-0.112, 5.586, 9.704], [6.066, 5.362, 9.762], [1.606, 2.586, 9.775], [-1.569, 7.883, 9.765], [3.065, 5.211, 9.726], [-3.04, 5.332, 9.803], [-0.026, 10.538, 9.796], [1.56, 6.207, 10.367], [-0.054, 1.866, 11.244], [-1.382, 4.433, 11.272], [1.529, 9.696, 11.415], [-1.549, 9.631, 11.447], [3.207, 7.185, 11.555], [1.391, 4.304, 11.619], [4.478, 4.269, 11.587], [-3.205, 7.092, 11.608], [0.047, 7.192, 11.747], [-2.765, 4.907, 13.553], [1.176, 1.356, 13.564], [0.013, 9.583, 13.822], [-0.854, 3.068, 13.749], [2.841, 3.602, 13.804], [-1.585, 7.395, 13.786], [4.124, 5.926, 13.791], [1.362, 12.029, 13.782], [2.069, 7.858, 13.82], [0.592, 5.562, 13.933], [2.572, 5.744, 15.957], [1.903, 10.021, 15.905], [-0.454, 0.934, 15.92], [-1.286, 5.229, 15.894], [-1.984, 9.471, 15.885], [3.749, 8.122, 15.886], [-3.144, 7.1, 15.829], [0.874, 3.517, 15.8], [0.308, 7.699, 16.016], [4.342, 3.619, 16.077], [2.3, 7.899, 18.077], [1.529, 12.162, 18.08], [-0.791, 3.111, 18.047], [-1.614, 7.367, 18.045], [2.366, 3.617, 18.066], [-2.745, 4.97, 18.074], [1.148, 1.282, 18.022], [0.572, 5.715, 17.909], [-0.007, 9.713, 18.078], [4.023, 5.819, 18.131], [1.983, 10.054, 20.26], [-0.519, 0.964, 20.225], [-1.07, 5.302, 20.196], [-2.002, 9.485, 20.184], [2.3, 5.773, 20.219], [-3.108, 7.106, 20.279], [0.834, 3.502, 20.18], [0.31, 7.851, 20.058], [4.28, 3.676, 20.224], [3.774, 8.137, 20.266]]}}, {"contact_face": "(110)", "contact_strains_percent": [4.1, -5.6], "area_angstrom2": 57.4, "formula": "C64Ru28Si70Ta26", "electron_barrier_eV": 1.13, "hole_barrier_eV": 2.0, "interface_energy_J_per_m2": 1.44, "rough_electron_barrier_at_the_opposite_face_eV": 0.91, "k_mesh": [4, 4, 1], "largest_force_eV_per_angstrom": 0.111, "relaxation_settled": true, "thickest_mixed_layer_angstrom": 1.2, "contact_atoms": 54, "contact_atoms_over_3.6_angstrom_from_the_semiconductors": 35, "structure_from_the_learned_potential": {"lattice_angstrom": [[6.152, 5.327, 0.0], [-7.689, 2.664, 0.0], [-0.967, -1.91, 39.653]], "species": ["Ru", "Ru", "Ta", "Ru", "Ru", "Ta", "Ta", "Ta", "C", "Ru", "Ta", "Ta", "Ta", "Ta", "Ru", "Ru", "Si", "Si", "Si", "Si", "Si", "Si", "Si", "C", "C", "C", "C", "C", "C", "C", "Si", "Si", "Si", "Si", "Si", "Si", "Si", "C", "C", "C", "C", "C", "C", "C", "Si", "Si", "Si", "Si", "Si", "Si", "Si", "C", "C", "C", "C", "C", "C", "C", "Si", "Si", "Si", "Si", "Si", "Si", "Si", "C", "C", "C", "C", "C", "C", "C", "Si", "Si", "Si", "Si", "Si", "Si", "Si", "C", "C", "C", "C", "C", "C", "C", "Si", "Si", "Si", "Si", "Si", "Si", "Si", "C", "C", "C", "C", "C", "C", "C", "Si", "Si", "Si", "Si", "Si", "Si", "Si", "C", "C", "C", "C", "C", "C", "C", "Si", "Si", "Si", "Si", "Si", "Si", "Si", "C", "C", "C", "C", "C", "C", "C", "Si", "Si", "Si", "Si", "Si", "Si", "Si", "C", "C", "C", "C", "C", "C", "C", "Si", "Si", "Si", "Si", "Si", "Si", "Si", "Ru", "Ru", "Ru", "Ru", "Ru", "Ta", "Ta", "Ta", "Ta", "Ta", "Ta", "Ru", "Ru", "Ru", "Ru", "Ta", "Ta", "Ta", "Ta", "Ru", "Ru", "Ru", "Ru", "Ta", "Ta", "Ta", "Ta", "Ru", "Ru", "Ru", "Ru", "Ta", "Ta", "Ta", "Ta", "Ru", "Ru", "Ru", "Ru"], "cartesian_positions_angstrom": [[1.091, 2.705, -14.83], [4.408, 4.81, -14.756], [-1.688, 2.313, -14.721], [-1.132, 4.952, -14.672], [-4.254, 2.484, -14.591], [-3.918, 5.009, -14.578], [-6.884, 2.523, -14.463], [1.716, 5.235, -14.398], [0.077, 1.685, -13.412], [2.936, 3.681, -12.521], [-1.641, 6.175, -12.411], [-0.007, 3.577, -12.419], [-1.53, 0.782, -12.385], [-3.04, 3.501, -12.344], [-6.116, 3.543, -12.166], [1.596, 6.324, -12.087], [1.61, 2.679, -10.408], [-3.129, 5.362, -10.395], [0.01, 5.363, -10.385], [3.023, 5.279, -10.381], [-7.663, 2.677, -10.374], [-1.526, 2.655, -10.368], [-4.628, 2.657, -10.317], [0.029, 3.558, -9.821], [-1.548, 6.222, -9.802], [-1.556, 0.865, -9.798], [-3.075, 3.564, -9.79], [-6.143, 3.575, -9.738], [3.072, 3.555, -9.68], [1.531, 6.215, -9.702], [0.011, 3.556, -7.891], [-1.541, 6.22, -7.884], [-1.544, 0.881, -7.883], [-3.076, 3.555, -7.878], [-6.15, 3.559, -7.854], [1.535, 6.214, -7.84], [3.073, 3.552, -7.818], [-1.533, 4.441, -7.283], [-0.008, 1.781, -7.277], [-3.072, 1.779, -7.263], [4.619, 4.442, -7.254], [-0.008, 7.107, -7.259], [-4.609, 4.434, -7.245], [1.53, 4.439, -7.241], [-0.003, 1.78, -5.357], [1.533, 4.441, -5.342], [-4.611, 4.437, -5.343], [4.618, 4.443, -5.347], [-3.072, 1.779, -5.351], [-1.536, 4.441, -5.359], [-0.004, 7.106, -5.351], [-6.155, 3.554, -4.729], [3.077, 3.553, -4.728], [-3.071, 3.552, -4.728], [-1.538, 6.214, -4.728], [-1.536, 0.89, -4.728], [-0.004, 3.552, -4.728], [1.538, 6.22, -4.729], [-6.152, 3.552, -2.832], [3.076, 3.552, -2.832], [-3.076, 3.552, -2.832], [-1.538, 6.215, -2.832], [-1.538, 0.888, -2.832], [0.0, 3.552, -2.832], [1.538, 6.215, -2.832], [-4.614, 2.664, -2.209], [-3.076, 5.327, -2.209], [-1.538, 2.664, -2.209], [0.0, 5.327, -2.209], [0.0, 0.0, -2.209], [1.538, 2.664, -2.209], [3.076, 5.327, -2.209], [-4.614, 2.664, -0.315], [-3.076, 5.327, -0.315], [-1.538, 2.664, -0.315], [0.0, 5.327, -0.315], [0.0, 0.0, -0.315], [1.538, 2.664, -0.315], [3.076, 5.327, -0.315], [-6.152, 3.552, 0.315], [3.076, 3.552, 0.315], [-3.076, 3.552, 0.315], [-1.538, 6.215, 0.315], [-1.538, 0.888, 0.315], [0.0, 3.552, 0.315], [1.538, 6.215, 0.315], [-6.152, 3.552, 2.203], [3.076, 3.552, 2.203], [-3.076, 3.552, 2.203], [-1.538, 6.215, 2.203], [-1.538, 0.888, 2.203], [0.0, 3.552, 2.203], [1.538, 6.215, 2.203], [0.0, 1.776, 2.826], [1.538, 4.44, 2.826], [-4.614, 4.44, 2.826], [4.614, 4.44, 2.826], [-3.076, 1.776, 2.826], [-1.538, 4.44, 2.826], [0.0, 7.103, 2.826], [0.0, 1.776, 4.719], [1.538, 4.439, 4.719], [-4.614, 4.438, 4.72], [4.614, 4.44, 4.719], [-3.075, 1.775, 4.719], [-1.538, 4.44, 4.719], [-0.0, 7.103, 4.719], [-6.153, 3.55, 5.356], [3.076, 3.551, 5.354], [-3.074, 3.55, 5.355], [-1.539, 6.216, 5.357], [-1.536, 0.888, 5.356], [-0.002, 3.551, 5.355], [1.538, 6.214, 5.354], [3.077, 3.549, 7.234], [-0.003, 3.548, 7.237], [-3.074, 3.546, 7.236], [1.537, 6.213, 7.235], [-6.156, 3.548, 7.24], [-1.537, 0.887, 7.24], [-1.539, 6.214, 7.24], [1.538, 2.663, 7.862], [-0.002, 5.324, 7.868], [-4.614, 2.663, 7.867], [3.078, 5.327, 7.866], [-3.075, 5.319, 7.868], [-1.539, 2.658, 7.884], [-0.006, -0.002, 7.889], [1.54, 2.665, 9.743], [-0.004, 5.318, 9.752], [-4.612, 2.665, 9.751], [-3.069, 5.315, 9.751], [3.08, 5.334, 9.75], [-1.538, 2.657, 9.779], [6.143, 5.324, 9.788], [1.535, 6.214, 10.36], [3.089, 3.552, 10.354], [-6.148, 3.559, 10.374], [0.006, 3.543, 10.39], [-1.543, 6.199, 10.397], [-3.078, 3.543, 10.409], [-1.552, 0.887, 10.437], [1.459, 6.211, 12.218], [3.089, 3.602, 12.202], [-6.106, 3.568, 12.238], [0.083, 3.523, 12.268], [-1.505, 6.127, 12.274], [-3.097, 3.556, 12.297], [-1.614, 0.926, 12.336], [-4.616, 4.498, 13.786], [-1.502, 4.327, 13.811], [0.029, 1.695, 13.81], [4.622, 4.441, 13.891], [-3.224, 1.761, 13.926], [-0.05, 7.138, 14.078], [1.656, 4.433, 14.097], [-1.894, 5.704, 16.037], [3.857, 5.871, 16.131], [0.415, 3.016, 16.086], [-4.69, 3.263, 16.043], [-2.145, 3.12, 16.292], [3.077, 3.379, 16.263], [-7.361, 2.878, 16.265], [1.039, 5.85, 16.239], [-0.1, 7.12, 18.324], [-3.31, 4.461, 18.323], [-0.779, 1.915, 18.428], [1.954, 4.376, 18.402], [-3.502, 1.637, 18.44], [-0.714, 4.644, 18.368], [1.829, 1.688, 18.379], [4.754, 4.528, 18.406], [-1.784, 5.864, 20.566], [-4.722, 3.064, 20.6], [3.636, 5.786, 20.586], [0.639, 3.138, 20.593], [0.847, 5.868, 20.613], [-2.12, 3.219, 20.602], [0.287, 0.405, 20.565], [3.34, 3.044, 20.565], [-3.126, 4.497, 22.84], [-0.318, 7.08, 22.873], [2.0, 4.29, 22.773], [-0.787, 1.95, 22.749], [-0.592, 4.509, 22.869], [-3.639, 1.771, 22.766], [4.671, 4.651, 22.735], [1.973, 1.578, 22.726]]}, "structure_relaxed_in_r2scan": {"lattice_angstrom": [[6.152, 5.327, 0.0], [-7.689, 2.664, 0.0], [-1.224, -1.902, 39.659]], "species": ["Ru", "Ru", "Ta", "Ru", "Ru", "Ta", "Ta", "Ta", "C", "Ru", "Ta", "Ta", "Ta", "Ta", "Ru", "Ru", "Si", "Si", "Si", "Si", "Si", "Si", "Si", "C", "C", "C", "C", "C", "C", "C", "Si", "Si", "Si", "Si", "Si", "Si", "Si", "C", "C", "C", "C", "C", "C", "C", "Si", "Si", "Si", "Si", "Si", "Si", "Si", "C", "C", "C", "C", "C", "C", "C", "Si", "Si", "Si", "Si", "Si", "Si", "Si", "C", "C", "C", "C", "C", "C", "C", "Si", "Si", "Si", "Si", "Si", "Si", "Si", "C", "C", "C", "C", "C", "C", "C", "Si", "Si", "Si", "Si", "Si", "Si", "Si", "C", "C", "C", "C", "C", "C", "C", "Si", "Si", "Si", "Si", "Si", "Si", "Si", "C", "C", "C", "C", "C", "C", "C", "Si", "Si", "Si", "Si", "Si", "Si", "Si", "C", "C", "C", "C", "C", "C", "C", "Si", "Si", "Si", "Si", "Si", "Si", "Si", "C", "C", "C", "C", "C", "C", "C", "Si", "Si", "Si", "Si", "Si", "Si", "Si", "Ru", "Ru", "Ru", "Ru", "Ru", "Ta", "Ta", "Ta", "Ta", "Ta", "Ta", "Ru", "Ru", "Ru", "Ru", "Ta", "Ta", "Ta", "Ta", "Ru", "Ru", "Ru", "Ru", "Ta", "Ta", "Ta", "Ta", "Ru", "Ru", "Ru", "Ru", "Ta", "Ta", "Ta", "Ta", "Ru", "Ru", "Ru", "Ru"], "cartesian_positions_angstrom": [[1.101, 2.691, -14.912], [4.357, 4.826, -14.748], [-1.672, 2.3, -14.788], [-1.164, 4.96, -14.697], [-4.275, 2.477, -14.704], [-3.922, 5.023, -14.581], [-6.949, 2.543, -14.572], [1.658, 5.22, -14.523], [0.109, 1.696, -13.478], [3.098, 3.51, -12.464], [-1.565, 6.159, -12.458], [0.059, 3.547, -12.431], [-1.485, 0.806, -12.393], [-3.088, 3.427, -12.406], [-5.989, 3.393, -12.406], [1.601, 6.169, -12.252], [1.633, 2.616, -10.418], [-3.151, 5.385, -10.446], [0.052, 5.352, -10.413], [2.989, 5.29, -10.408], [-7.601, 2.702, -10.41], [-1.533, 2.673, -10.409], [-4.687, 2.634, -10.374], [0.04, 3.542, -9.832], [-1.534, 6.223, -9.834], [-1.547, 0.874, -9.83], [-3.1, 3.572, -9.825], [-6.138, 3.57, -9.639], [3.063, 3.565, -9.664], [1.527, 6.226, -9.66], [0.016, 3.55, -7.908], [-1.538, 6.22, -7.909], [-1.542, 0.882, -7.908], [-3.086, 3.554, -7.907], [-6.146, 3.557, -7.806], [1.533, 6.217, -7.822], [3.071, 3.551, -7.823], [-1.536, 4.439, -7.296], [-0.014, 1.783, -7.257], [-3.067, 1.783, -7.258], [4.622, 4.445, -7.256], [-0.013, 7.098, -7.229], [-4.599, 4.437, -7.218], [1.529, 4.437, -7.224], [-0.009, 1.781, -5.353], [1.53, 4.438, -5.339], [-4.603, 4.437, -5.337], [4.619, 4.443, -5.353], [-3.069, 1.78, -5.356], [-1.538, 4.44, -5.37], [-0.008, 7.1, -5.342], [-6.154, 3.554, -4.722], [3.076, 3.554, -4.719], [-3.068, 3.55, -4.72], [-1.541, 6.21, -4.722], [-1.538, 0.888, -4.721], [-0.007, 3.553, -4.72], [1.541, 6.219, -4.72], [-6.152, 3.552, -2.832], [3.076, 3.552, -2.832], [-3.076, 3.552, -2.832], [-1.538, 6.215, -2.832], [-1.538, 0.888, -2.832], [0.0, 3.552, -2.832], [1.538, 6.215, -2.832], [-4.614, 2.664, -2.209], [-3.076, 5.327, -2.209], [-1.538, 2.664, -2.209], [0.0, 5.327, -2.209], [0.0, 0.0, -2.209], [1.538, 2.664, -2.209], [3.076, 5.327, -2.209], [-4.614, 2.664, -0.315], [-3.076, 5.327, -0.315], [-1.538, 2.664, -0.315], [0.0, 5.327, -0.315], [0.0, 0.0, -0.315], [1.538, 2.664, -0.315], [3.076, 5.327, -0.315], [-6.152, 3.552, 0.315], [3.076, 3.552, 0.315], [-3.076, 3.552, 0.315], [-1.538, 6.215, 0.315], [-1.538, 0.888, 0.315], [0.0, 3.552, 0.315], [1.538, 6.215, 0.315], [-6.152, 3.552, 2.203], [3.076, 3.552, 2.203], [-3.076, 3.552, 2.203], [-1.538, 6.215, 2.203], [-1.538, 0.888, 2.203], [0.0, 3.552, 2.203], [1.538, 6.215, 2.203], [0.0, 1.776, 2.826], [1.538, 4.44, 2.826], [-4.614, 4.44, 2.826], [4.614, 4.44, 2.826], [-3.076, 1.776, 2.826], [-1.538, 4.44, 2.826], [0.0, 7.103, 2.826], [-0.002, 1.775, 4.722], [1.536, 4.437, 4.721], [-4.618, 4.438, 4.724], [4.614, 4.438, 4.721], [-3.075, 1.774, 4.723], [-1.538, 4.442, 4.722], [-0.002, 7.102, 4.723], [-6.158, 3.549, 5.355], [3.076, 3.552, 5.349], [-3.076, 3.551, 5.347], [-1.539, 6.218, 5.355], [-1.536, 0.885, 5.354], [-0.003, 3.551, 5.35], [1.536, 6.212, 5.35], [3.078, 3.552, 7.237], [-0.002, 3.552, 7.238], [-3.072, 3.549, 7.233], [1.537, 6.214, 7.239], [-6.158, 3.546, 7.247], [-1.534, 0.884, 7.246], [-1.54, 6.218, 7.248], [1.539, 2.663, 7.85], [-0.005, 5.328, 7.866], [-4.61, 2.663, 7.849], [3.078, 5.329, 7.863], [-3.077, 5.323, 7.86], [-1.536, 2.659, 7.86], [-0.006, -0.003, 7.9], [1.541, 2.664, 9.735], [-0.016, 5.32, 9.764], [-4.608, 2.661, 9.734], [-3.08, 5.321, 9.752], [3.073, 5.34, 9.759], [-1.534, 2.656, 9.756], [6.142, 5.325, 9.823], [1.522, 6.217, 10.356], [3.075, 3.561, 10.354], [-6.127, 3.558, 10.366], [0.007, 3.538, 10.368], [-1.562, 6.192, 10.424], [-3.071, 3.542, 10.375], [-1.558, 0.903, 10.443], [1.413, 6.252, 12.224], [3.063, 3.649, 12.219], [-5.954, 3.555, 12.231], [0.09, 3.443, 12.242], [-1.61, 6.061, 12.329], [-3.038, 3.551, 12.261], [-1.615, 1.029, 12.361], [-4.484, 4.551, 13.782], [-1.456, 4.193, 13.833], [0.184, 1.624, 13.763], [4.553, 4.571, 13.907], [-3.324, 1.818, 13.885], [-0.14, 7.107, 14.035], [1.574, 4.426, 14.092], [-2.072, 5.725, 15.929], [3.488, 5.897, 16.161], [0.236, 3.017, 16.106], [-5.035, 3.276, 15.994], [-2.396, 3.151, 16.25], [2.891, 3.323, 16.2], [-7.711, 2.963, 16.206], [0.763, 5.762, 16.183], [-0.446, 7.112, 18.229], [-3.548, 4.485, 18.235], [-1.074, 1.944, 18.4], [1.693, 4.353, 18.449], [-3.885, 1.752, 18.352], [-0.98, 4.65, 18.323], [1.593, 1.636, 18.34], [4.482, 4.53, 18.331], [-2.022, 5.863, 20.528], [-5.043, 3.08, 20.531], [3.372, 5.785, 20.526], [0.348, 3.179, 20.553], [0.582, 5.898, 20.565], [-2.454, 3.258, 20.512], [-0.015, 0.414, 20.526], [3.109, 3.015, 20.516], [-3.507, 4.447, 22.8], [-0.478, 7.151, 22.828], [1.737, 4.315, 22.704], [-1.1, 1.986, 22.661], [-0.969, 4.61, 22.814], [-3.882, 1.757, 22.719], [4.512, 4.517, 22.708], [1.634, 1.656, 22.673]]}}], "notes_on_the_results": {"notes": ["in 1 of its 4 cells the two crystals have mixed, so the interface isn't abrupt: the barrier there is that of the mixed layer found, and not of the contact's own crystal and face, and the interface energy includes the heat of that reaction, as far as this thin cell and short search let it go", "the search could add or remove atoms at the chemical potentials given, as if from a reservoir, and the interface energy includes what that gained; had the two crystals been their only source, with pure elements left over, the same cells would give 1.63 J/m², or less if those elements reacted in turn", "the learned potential has this contact's own cell up to 4% from r²SCAN's, so its choice of cells, and the strain energy that the interface energy rests on, are less sure"]}, "run_times": ["structure search with the learned potential PET-MAD, 4 runs (186 to 222 atoms): 576 to 940 s each on 16 vCPUs (AMD EPYC, Intel Xeon).", "r²SCAN relaxation in our DFT code, 4 runs (186 to 222 atoms): 450 to 1,964 s each on 16 vCPUs (AMD EPYC, Intel Xeon).", "r²SCAN single point in our DFT code (189 atoms): 1,086 s on 16 vCPUs (AMD EPYC).", "r²SCAN single point in our DFT code, 3 runs (186 to 222 atoms): 196 to 288 s each on 16 vCPUs (AMD EPYC)."]}